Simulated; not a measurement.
{"formula": "MnAuSb", "space_group": "F-43m", "property": "Mössbauer parameters", "of": {"nucleus": "197Au"}, "method": {"name": "r²SCAN", "program": "dft", "known_error": "Those of linear gold(I) were 11 to 38% too small, and those of square-planar gold(III) up to 1.9 mm/s off, most of all where the measured one is near zero. These runs use the DFT code's usual PAW data, as the ground state did."}, "notes": ["The hyperfine field rests on the calculated magnetic order, leaves out its orbital and dipolar parts, which can be as large, and isn't given as a value. It has hardly been tested at this nucleus, and may be several times off.", "Spin–orbit coupling is left out, which can move the gradients at and beside Au and Sb. In our tests it moved some heavy elements' by next to nothing, and Bi's in Bi₂Se₃ by over half.", "The gradients are those of the magnetic state, whose order, uneven filling of the orbitals or slight distortion can give a site a gradient or an asymmetry that the structure's symmetry forbids.", "The line was fitted to shifts from −1.47 to +2.45 mm/s, so one outside that range may be further off.", "The remaining notes are on the crystal's structure and ground state.", "r²SCAN can give a metal moments that are too large, or that the real one lacks, and can choose the wrong order.", "r²SCAN's large moments on Mn made several metals' volumes over 5% too large in our tests."], "caution": "The crystal's structure or ground state is in some doubt; see the notes after the results.", "structure": {"cell": {"a": 6.415}, "sites": [["Mn", "4a", 0, 0, 0], ["Au", "4c", 0.25, 0.25, 0.25], ["Sb", "4b", 0.5, 0.5, 0.5]], "relaxed_in": "r²SCAN", "starting_structure": "a measured one from the Crystallography Open Database"}, "values": {"sites": {"Au": {"isomer_shift_mm_per_s": null, "quadrupole_splitting_mm_per_s": -0.05, "Vzz_1e21_V_per_m2": -0.47, "asymmetry": 0.36, "Vzz_axis": "along ⟨100⟩", "contact_hyperfine_field_T": null}}}, "ground_state": {"method": "r²SCAN", "program": "dft", "energy_above_hull_meV_per_atom": 35, "magnetic_order": "antiferromagnetic"}, "notes_on_the_results": {"notes": ["The parameters are for atoms at rest. Velocities are for the γ ray of 77.3 keV. The splitting has the sign of eQVzz, for the ground level's tabulated quadrupole moment Q of +547 mb (Stone, IAEA, INDC(NDS)-0833, 2021).", "At Au the isomer shift comes out as +2.95 mm/s.", "At Au the calculation gives a contact hyperfine field of zero.", "By Löwdin's projections in the DFT code, Au's d orbitals hold 9.65 electrons, and dxy + dx²−y² − (dxz + dyz)/2 − dz² is −0.01, with z along the axis of Vzz. These counts move charge from anions to cations, so they compare only between sites with like neighbours, and to about 0.03 electron. A positive imbalance makes Vzz more positive, but uneven p orbitals, which aren't counted, often outweigh it.", "The isomer shift is against a source in Pt, from the density at the nucleus by a straight line that is fitted to the measured shifts of 12 sites. It misses those by nearly a fifth of their range, so the shift isn't given as a value.", "The structure's symmetry would allow no gradient at Au, but the magnetic order, or a distortion too slight to be shown, breaks that symmetry.", "The remaining notes are on the crystal's structure and ground state.", "In its magnetic order, a distortion strains the crystal by up to 0.9%, which is averaged out in the structure that is given."]}, "run_times": {"this_property": ["r²SCAN single point with electric field gradients (12 atoms, 800 k-points, spin-polarised): 58 s on 16 vCPUs (Intel Xeon).", "r²SCAN single point with electric field gradients on a coarser k-mesh as a check (12 atoms, 392 k-points, spin-polarised): 2.3 min on 4 vCPUs (Intel Xeon).", "r²SCAN single point (12 atoms, 864 k-points, spin-polarised): 65 s on 16 vCPUs (AMD EPYC).", "Together these used 42 vCPU-minutes."]}}